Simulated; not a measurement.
{"formula": "NaGe3P3", "space_group": "Pmc2_1", "property": "relaxed structure and ground state", "method": {"name": "PBE0", "program": "dft", "in_general": "The crystal is relaxed with density functional theory in a plane-wave PAW code, using PBE0, a hybrid functional with a quarter of exact exchange, with spin. DFT starts from a learned potential's guess (PET-MAD or PET-OMat) where that lies near the starting structure, and from the starting structure too where the guess goes far. A few collinear magnetic orders are tried wherever a moment survives, and the relaxation keeps the starting symmetry unless such an order lowers it. All this is at 0 K, for perfectly ordered crystals, without zero-point energy, spin–orbit coupling, a Hubbard U or long-range dispersion forces. Here r²SCAN relaxes each crystal first and searches its magnetic orders. PBE0 then relaxes it again on a coarser k-mesh, and its energy is corrected to the usual mesh by the change that r²SCAN shows between the two. In HSE06, where we tested it, that leaves an error of about 2 meV per atom in an insulator, and up to 20 in a metal. Where both functionals give a crystal no moments and a gap of over 0.15 eV, and r²SCAN shows that the coarser mesh displaces its structure, that is corrected in the same way.", "caveats": ["Here k is in the reciprocal axes of the conventional cell. PBE0 is meant for wide gaps. In our tests, those that it put under 5 eV were 0.5 eV too wide on average, though ZnO's and AgCl's were a little too narrow."]}, "values": {"volume_Å3_per_atom": 22.85, "density_g_per_cm3": 3.47, "formation_energy_eV_per_atom": -0.21, "band_gap_eV": 2.5, "least_direct_gap_eV": 2.74, "magnetic_order": "none"}, "structure": {"cell": {"a": 3.621, "b": 8.448, "c": 10.456}, "sites": [["Na", "2a", 0, 0.1317, 0], ["Ge", "2a", 0, 0.2074, 0.2846], ["Ge", "2a", 0, 0.5019, 0.8495], ["Ge", "2b", 0.5, 0.32, 0.5834], ["P", "2a", 0, 0.2751, 0.7186], ["P", "2b", 0.5, 0.1322, 0.422], ["P", "2b", 0.5, 0.4331, 0.9851]], "relaxed_in": "PBE0", "starting_structure": "a measured one from the Crystallography Open Database", "before_relaxation": {"space_group": "Pmc2_1", "cell": {"a": 3.628, "b": 8.407, "c": 10.332}, "sites": [["Na", "2a", 0, 0.13, 0], ["Ge", "2a", 0, 0.2058, 0.277], ["Ge", "2a", 0, 0.4969, 0.8549], ["Ge", "2b", 0.5, 0.3148, 0.588], ["P", "2a", 0, 0.2654, 0.7242], ["P", "2b", 0.5, 0.1288, 0.423], ["P", "2b", 0.5, 0.4323, 0.9948]]}}, "measured": ["Measured at 93 K: a = 3.628 Å, b = 8.407 Å and c = 10.332 Å (Feng et al., Dalton Transactions, 2011; COD 7017702). The relaxed volume is 1.5% larger. In the measured cell, the relaxed fractional coordinates put every atom within 0.11 Å of its measured place. One Ge atom's nearest Na in the measured crystal lies at 2.93 Å, and in the relaxed one those two lie 3.04 Å apart. One Ge atom's nearest Ge in the measured crystal lies at 2.63 Å, and in the relaxed one those two lie 2.55 Å apart. Either the calculation or the measurement may be at fault, since published coordinates are often much less sure than the cell."], "notes_on_the_results": {"notes": ["Relaxed NaGe₃P₃: space group Pmc2_1, 14 atoms in the primitive cell, 22.85 Å³ per atom, 3.47 g/cm³", "Neighbours: Na has 5 P (2 at 2.99, 2 at 3.13 and 1 at 3.18 Å) and 1 Ge at 3.04 Å. Ge1 has 2 P at 2.40 Å, 1 Ge at 2.55 Å and 1 Na at 3.04 Å. Ge2 has 3 P (1 at 2.36 and 2 at 2.37 Å) and 1 Ge at 2.55 Å [GeP₃, with angles of 99 and 100°]. Ge3 has 4 P (1 at 2.32 and 3 at 2.33 Å) [GeP₄ tetrahedron, angles 102 to 114°]. P1 has 3 Ge (2 at 2.33 and 1 at 2.36 Å) and 1 Na at 3.18 Å. P2 and P3 have 3 Ge at 2.32 to 2.40 Å and 2 Na at 2.99 to 3.13 Å. The shortest Na–Na distance is 3.62 Å.", "Formation energy: −0.210 eV per atom, from bcc Na (space group Im-3m), Ge (space group Fd-3m) and black P (space group Cmce; measured enthalpies usually start from red P or else from white P, which lies higher).", "Magnetism: no moments.", "r²SCAN had relaxed the crystal to 22.78 Å³ per atom.", "Band gap (PBE0): 2.50 eV, indirect, from a point near k = (0, 0, 0.42) to the zone-boundary point k = (0.5, 0, 0). The least direct gap is 2.74 eV, at a point near k = (0, 0, 0.42). On this structure r²SCAN's gap is 1.44 eV, from the zone-boundary point k = (0, 0.5, 0) to the zone-boundary point k = (0.5, 0, 0), and its least direct gap is 1.74 eV. Here k is in the reciprocal axes of the conventional cell. PBE0 is meant for wide gaps. In our tests, those that it put under 5 eV were 0.5 eV too wide on average, though ZnO's and AgCl's were a little too narrow."]}, "run_times": {"this_calculation": ["r²SCAN single point, 6 runs (14 atoms): from 13 s (32 k-points, spin-polarised) to 57 s (120 k-points) on 4 vCPUs (Intel Xeon), summing to 3.0 min.", "r²SCAN relaxation, 2 runs (14 atoms, 7 steps): 48 s (20 k-points) and 49 s (32 k-points) on 4 vCPUs (Intel Xeon).", "r²SCAN relaxation (14 atoms, 120 k-points, 6 steps): 18 s on 16 vCPUs (Intel Xeon).", "PBE0 relaxation (14 atoms, 20 k-points, 6 steps): 55 s on 16 vCPUs (AMD EPYC).", "PBE0 single point (14 atoms, 20 k-points): 16 s on 16 vCPUs (AMD EPYC).", "r²SCAN single point with band energies (14 atoms, 32 k-points, bands at 71 k-points): 9 s on 16 vCPUs (AMD EPYC).", "r²SCAN single point with band energies, 2 runs (14 atoms, 32 k-points): 18 s (bands at 7 k-points) and 32 s (bands at 27 k-points) on 4 vCPUs (Intel Xeon).", "PBE0 single point with band energies (14 atoms, 48 k-points, bands at 4 k-points): 68 s on 16 vCPUs (Intel Xeon).", "Together these used 66 vCPU-minutes."]}}